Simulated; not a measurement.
{"formula": "KCrP2Se5S2", "space_group": "C2", "property": "magnetic ground state among collinear orders", "method": {"name": "r²SCAN+rVV10", "program": "dft", "known_error": "On insulators without a U in our tests, it told rightly whether a magnet has a net moment or is an antiferromagnet in 124 of 135, missed measured ordered moments by 0.4 μB on average, and gave an order to 9 of 22 that really have none. Its competing phases and elements may have used any of our builds. Put on one zero, their energies agreed within 0.13 meV per atom in nine of ten, but about one magnetic run in fifty ended in another state."}, "notes": ["The moments are spins alone, and a site's is that within a sphere whose radius is about 0.4 of its atom's shortest bond.", "Without a U, the gap in r²SCAN+rVV10 of a compound with moments on an open d shell can be several times too narrow."], "caution": "Some of these results are doubtful; see the notes after them.", "structure": {"cell": {"a": 8.901, "b": 10.067, "c": 6.464, "beta": 94.41}, "sites": [["K", "2a", 0, 0, 0], ["Cr", "2b", 0, 0.3636, 0.5], ["P", "4c", 0.2035, 0.7138, 0.5795], ["Se", "2b", 0, 0.85, 0.5], ["Se", "4c", 0.1427, 0.5323, 0.7347], ["Se", "4c", 0.166, 0.3426, 0.2011], ["S", "4c", 0.1694, 0.1983, 0.6656]], "relaxed_in": "r²SCAN+rVV10", "starting_structure": "a calculated one from the Open Quantum Materials Database"}, "values": {"magnetic_order": "antiferromagnetic", "kind_of_order_is_decided_in_this_method": true, "net_moment_μB_per_formula_unit": 0.0, "site_moments_μB": {"Cr": [2.77, -2.77]}, "list_of_orders": [{"order": "the ground state's order (spins opposed in none of the Cr–Cr pairs at 6.46 Å and all at 6.72 Å)", "energy_meV_per_magnetic_atom": -5.5}, {"order": "spins opposed in all of the Cr–Cr pairs at 6.46 Å and all at 6.72 Å", "energy_meV_per_magnetic_atom": -4.2}, {"order": "spins opposed in none of the Cr–Cr pairs at 6.46 Å and half at 6.72 Å", "energy_meV_per_magnetic_atom": -3.9}, {"order": "spins opposed in all of the Cr–Cr pairs at 6.46 Å and half at 6.72 Å", "energy_meV_per_magnetic_atom": -2.4}, {"order": "parallel spins", "energy_meV_per_magnetic_atom": 0}]}, "ground_state": {"method": "r²SCAN+rVV10", "program": "dft", "energy_above_hull_meV_per_atom": 8}, "notes_on_the_results": {"notes": ["By their coarse meshes of k-points, the list's energies can be several meV off.", "Spins are parallel out to 6.46 Å, and opposed in all of the Cr–Cr pairs at 6.72 Å and in none at 8.90 Å. The spins form alternating (010) layers, 5.0 Å apart. With its spins parallel, the net moment is 3.00 μB per formula unit, which counts the spin outside the spheres too.", "This is the lowest state found from seven collinear starts. The list's distances and energies, per Cr, are from rougher runs with fewer k-points, on the structure relaxed from parallel spins. With the full k-points, and relaxed only where that promised a gain, this state lies 5.5 meV per Cr below parallel spins. Relaxing this order promised next to no gain, so its structure is the one to which the parallel start relaxed. The list leaves out further states, from +1.3 up."]}}